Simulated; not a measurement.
{"formula": "Mg2AuZn", "space_group": "P4/mmm", "property": "optical response and colour of a metal", "method": {"name": "r²SCAN", "program": "dft", "known_error": "In our tests on 21 metals, its reflectance near 633 nm missed the measured one by 4 percentage points in the median, but by 19 to 28 in copper, TiN and AuAl₂, and in an earlier test by 38 in VN."}, "notes": ["The spectrum is that of independent particles, without local fields or spin–orbit coupling. The free electrons' damping isn't calculated, but taken as 0.1 eV. The transitions between bands are smeared by 0.1 eV, and their lifetimes, which would smooth peaks and dips, are left out.", "A reflectance is a flat surface's at normal incidence, and the colour is that of its mirror reflection in daylight. They and ε are means over polarisations. The film is free-standing and has that mean ε, and the sunlight is AM1.5G. The sphere is far smaller than the wavelength, and a value for a range is a mean over photon energy.", "r²SCAN puts the filled d bands of Au too high, so any transitions from them begin too low, in a true metal by some tenths of an eV.", "The lowest plasmon is taken as the first energy at which ε₁ rises through zero with an ε₂ under 2, or under 5 if that zero is sharp. The strongest peak of energy loss can lie far higher. Over 8 eV ε₁ often grazes zero, so the plasmon can be many eV wide, and another zero could have counted. Its energy hasn't been tested against measurement."], "caution": "The crystal's structure or ground state is in some doubt; see the notes after the results.", "structure": {"cell": {"a": 3.315, "c": 6.343}, "sites": [["Mg", "2g", 0, 0, 0.2458], ["Au", "1c", 0.5, 0.5, 0], ["Zn", "1d", 0.5, 0.5, 0.5]], "relaxed_in": "r²SCAN", "starting_structure": "a calculated one from the Alexandria database"}, "values": {"unscreened_plasma_energy_of_free_electrons_eV": 8.27, "polarisation_of_plasmon_and_onset": "none, as they are those of the mean ε", "lowest_plasmon_eV": 10.41, "interband_onset_eV": null, "reflectance_percent": {"450 nm": 85, "550 nm": 87, "633 nm": 88, "650 nm": 88}, "permittivity_at_633_nm": {"ε1": -31, "ε2": 12}, "interband_ε2": {"0.5 eV": 47, "0.75 eV": 62, "1 eV": 55, "1.25 eV": 62, "1.5 eV": 28, "2 eV": 11, "3 eV": 3.4, "5 eV": 2.4}, "plasmonic_quality_−ε1/ε2_at_633_nm": 2.5, "colour_CIELAB": {"L*": 95, "a*": 0, "b*": 1, "C*": 1}, "sunlight_absorbed_by_an_opaque_piece_percent": 13, "daylight_through_a_10_nm_film_percent": 22, "width_of_hyperbolic_range_eV": 0.0, "absorption_of_a_small_sphere_in_water_um2_per_um3": {"400 to 700 nm": 6.9, "700 to 1350 nm": 1.3}, "mean_interband_ε2_from_800_to_2500_nm": 54}, "ground_state": {"method": "r²SCAN", "program": "dft", "energy_above_hull_meV_per_atom": 57, "magnetic_order": "none"}, "notes_on_the_results": {"notes": ["The free electrons' plasma energy is 8.27 eV (8.3 across c and 8.2 along c). With the transitions between bands, the lowest plasmon lies at 10.41 eV, where the mean ε₁ rises through zero and ε₂, with the free electrons' part, is 1.2.", "Up to 8 eV, the mean ε₂ of the transitions between bands has a local peak of 65 at 0.8 eV. It is already over 1 at 0.3 eV, the lowest energy that is looked at, so no onset is given. A clear window, in which it stays under 1 just above the plasmon, is looked for only where the plasmon lies under 5 eV.", "The absorption of a small sphere of it in water has no strong, clear peak between 0.5 and 5 eV, but rises to 209 μm² per μm³ by 5 eV. The sphere's plasmon needs ε₁ near −3.5 and a small ε₂.", "The remaining notes are on the crystal's structure and ground state.", "The crystal's relaxation began in space group Pmmm with 4 atoms in the primitive cell, and ended within 0.03 Å of the higher symmetry of space group P4/mmm.", "Another structure of this formula, one built by analogy with a form of Mg₂CuZn, in space group Cmcm, lies 51 meV per atom below the crystal."]}, "run_times": {"this_property": ["r²SCAN single point with independent-particle optics (4 atoms, 810 k-points, 405-point k-mesh for the optics, 50 bands, k·p interpolation between the k-points): 54 s on 4 vCPUs (Intel Xeon)."]}}